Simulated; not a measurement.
{"molecule": "S(NEtMe)2", "what": "The cross section and rate for the ionisation of bis(ethylmethylamido)sulfur by electrons, with its polarisability, in the gas", "formula": "C6H16N2S", "ligands": {"NEtMe": "ethylmethylamido"}, "about": "Each species is calculated as one molecule in vacuum, in its lowest form found. Molecules are chosen to fill series, and some have never been made.", "series": ["The ions of M(NEtMe)2, in the gas", "The ions of S(NEtMe)X, in the gas", "The ions of SX2, in the gas", "The ions of SH₂₋ₙ(NEtMe)ₙ, in the gas"], "method": {"structure": "The lowest form found of the neutral, a singlet, from starts that the learned potential OrbMol-v2 proposed. It was relaxed in ωB97X-D3(BJ), in PySCF.", "cross_section": "The binary-encounter-Bethe (BEB) model of Kim and Rudd (Phys. Rev. A 50, 3954), a formula with no fitted constant, on the binding and kinetic energies of Hartree–Fock orbitals from PySCF 2.15.1. Those are in def2-TZVP. The level with the largest share (97%) of the orbital that ωB97X-D3(BJ)'s ion lacks is moved to ωB97M-V's vertical ionisation energy, as is any that lies above that, and the others keep Hartree–Fock's energies, which are often too deep. The rates depend strongly on those levels, so they're rougher than the peak. It's the total over all the ions that a collision gives, but leaves out excitation followed by autoionisation. Orbitals of like energies are listed together. Atoms beyond Ne have that basis uncontracted, and SBKJC core potentials, after Huo and Kim (Chem. Phys. Lett. 319, 576). Ionisation from those cores is left out.", "on_G₀W₀'s_levels": "The same sum, on ωB97X-D3(BJ)'s orbitals in that basis, with their binding energies from PySCF's G₀W₀ (density-fitted, by analytic continuation), and with no level moved. Each estimates a band of the photoelectron spectrum, without spin–orbit coupling, though beyond about 20 eV a real band often breaks up into satellites. Levels that DFT puts deeper than 40 eV only keep DFT's energies, and are marked so. A level's make-up is Löwdin's, in the free atoms' orbitals.", "dipole_and_polarisability": "ωB97M-V without its VV10 term, in PySCF, with all electrons in x2c-TZVPPall and diffuse functions. The polarisability is the electronic part alone, from the dipole in small static fields."}, "checks_against_measurements": ["On 13 measured peak cross sections of main-group molecules (etchants, CO2 and halides of Si, Ga, Ge and Sn), BEB on Hartree–Fock's levels is off by a mean of 1.54 Å² (20.6%), and it misses the limits that were set beforehand (20% in values, 50% in their differences, and 85% of those with the right sign). Its mean signed error is -9.8%, and its largest is 3.71 Å². Its differences between related molecules are 38% off, and 10 of the 11 that are clearly not zero have the right sign. On those 13, BEB on G₀W₀'s levels is off by 22.7%, and misses the limits too. On 7 more (alcohols, oxides of nitrogen and C2H2), which are too few to judge, the two are off by 12.5% and 20.6%, or 16.1% and 19.5% with a rough value for SiMe4.", "The rates, and the cross sections away from the peak, aren't checked.", "On 240 measured photoelectron bands up to 20 eV, of 50 small closed-shell molecules with no metal (matched in order), G₀W₀ is off by a mean of 0.24 eV (1.6%) and at most 1.0 eV, which passes the limit of 3% that was set beforehand. On 58 measured first bands of closed shells, many with heavy atoms, G₀W₀ is off by a mean of 0.15 eV (1.3%) and at most 0.5 eV, which passes the limit of 3% that was set beforehand. Radicals' aren't checked.", "On 16 measured polarisabilities (of hydrides, halides, three metallocenes and OsO4), ωB97M-V is off by a mean of 0.31 Å³ (3.6%), which passes the limit of 6% that was set beforehand, as do its trends. It had no case like this one, so this counts as unchecked."], "vertical_ionisation_energy_eV": {"ωB97M-V": 8.12, "PBE0-D3(BJ)": 7.8, "r²SCAN-D4": 7.6, "B2GP-PLYP-D3(BJ)": 8.04, "CCSD(T)": 8.07}, "Hartree–Fock_orbitals_[binding_eV,kinetic_eV,electrons]": [[9.2, 25.7, 2], [9.4, 45.6, 2, "moved to the ionisation energy"], [10.4, 42.8, 2], [12.5, 30.5, 2], [13.3, 31.6, 4], [13.7, 32.9, 4], [14.1, 30.6, 2], [14.5, 29.9, 2], [14.8, 28.5, 2], [15.2, 29.1, 2], [15.7, 27.9, 2], [16.1, 27.2, 2], [16.5, 31.4, 2], [17.0, 29.5, 2], [17.5, 28.4, 4], [18.0, 29.7, 2], [20.5, 34.6, 2], [22.3, 36.1, 2], [23.8, 34.9, 2], [24.6, 37.5, 2], [26.2, 30.5, 2], [27.6, 35.8, 4], [32.8, 47.4, 2], [34.1, 40.5, 2], [305.9, 435.9, 12], [423.5, 601.9, 4]], "BEB_cross_section_Å²": {"10 eV": 0.467, "12 eV": 1.33, "15 eV": 3.18, "20 eV": 8.11, "30 eV": 15.8, "50 eV": 22.3, "70 eV": 23.8, "100 eV": 23.2, "200 eV": 18.4, "500 eV": 10.8, "1000 eV": 6.52}, "its_peak": {"eV": 75, "Å²": 23.8}, "BEB_rate_coefficient_for_Maxwellian_electrons_m³_per_s": {"kT = 2 eV": {"value": 7.2e-16, "with_the_methods'_highest_and_lowest_ionisation_energies": [7.2e-16, 8.6e-16]}, "kT = 3 eV": {"value": 5e-15, "with_the_methods'_highest_and_lowest_ionisation_energies": [5e-15, 5.6e-15]}, "kT = 5 eV": {"value": 3.1e-14, "with_the_methods'_highest_and_lowest_ionisation_energies": [3.1e-14, 3.2e-14]}, "kT = 10 eV": {"value": 1.6e-13, "with_the_methods'_highest_and_lowest_ionisation_energies": [1.6e-13, 1.6e-13]}}, "on_G₀W₀'s_levels": {"G₀W₀_levels_[binding_eV,kinetic_eV,electrons,make-up]": [[8.3, 46.9, 2, "75% N 2p"], [8.6, 26.0, 2, "87% S 3p"], [9.4, 44.5, 2, "59% N 2p"], [11.7, 30.8, 2, "29% C 2p, 29% S 3p"], [12.6, 31.7, 4, "50% C 2p, 37% H 1s"], [12.9, 33.8, 4, "56% C 2p, 29% H 1s"], [13.3, 31.2, 2, "60% C 2p, 32% H 1s"], [13.6, 30.7, 2, "52% C 2p, 31% H 1s"], [13.9, 29.4, 2, "61% C 2p, 34% H 1s"], [14.3, 29.4, 2, "54% C 2p, 29% H 1s"], [14.6, 28.7, 2, "59% C 2p, 28% H 1s"], [15.0, 27.5, 2, "55% C 2p, 26% H 1s"], [15.3, 31.5, 2, "53% C 2p, 21% H 1s"], [15.8, 29.0, 4, "52% C 2p, 20% H 1s"], [16.1, 29.5, 2, "44% C 2p, 24% N 2p"], [16.5, 31.2, 2, "43% C 2p, 25% N 2p"], [18.5, 35.7, 2, "32% C 2p, 27% H 1s"], [19.9, 37.0, 2, "27% H 1s, 26% C 2s"], [21.2, 36.5, 2, "34% C 2s, 29% H 1s"], [21.8, 38.5, 2, "36% C 2s, 29% H 1s"], [22.9, 31.7, 2, "31% C 2s, 26% N 2p"], [24.1, 36.4, 4, "51% C 2s, 24% H 1s"], [27.8, 48.2, 2, "45% N 2s, 25% C 2s"], [28.8, 40.3, 2, "44% N 2s"], [279.9, 435.5, 12, "99% C 1s", "DFT's"], [392.4, 601.4, 4, "100% N 1s", "DFT's"]], "BEB_cross_section_Å²": {"10 eV": 0.657, "12 eV": 1.68, "15 eV": 4.24, "20 eV": 10.1, "30 eV": 18.7, "50 eV": 25.6, "70 eV": 26.9, "100 eV": 26.0, "200 eV": 20.4, "500 eV": 11.8, "1000 eV": 7.14}, "its_peak": {"eV": 72, "Å²": 26.9}, "BEB_rate_coefficient_for_Maxwellian_electrons_m³_per_s": {"kT = 2 eV": 9.4e-16, "kT = 3 eV": 6.5e-15, "kT = 5 eV": 3.8e-14, "kT = 10 eV": 1.9e-13}, "agreement": "Its first level, at 8.32 eV, is 2% above ωB97M-V's vertical ionisation energy. Its peak is 13% above that on Hartree–Fock's levels, and its rate at kT = 3 eV is 29% above theirs."}, "in_ωB97M-V": {"dipole_moment_D": 2.16, "mean_polarisability_Å³": 17.2}, "atoms_in_ωB97X-D3(BJ)_Å": "S 0.000 0.000 0.000; C -2.236 -2.051 2.509; C -2.066 -1.243 1.226; N -0.726 -1.355 0.653; C -0.384 -2.662 0.114; H -2.140 -3.134 2.333; H -1.480 -1.756 3.253; H -3.235 -1.876 2.939; H -2.239 -0.179 1.437; H -2.830 -1.556 0.485; H -1.079 -2.981 -0.687; H -0.406 -3.428 0.906; H 0.633 -2.627 -0.298; C -2.213 2.132 -0.741; C -1.998 0.893 -1.597; N -0.642 0.348 -1.508; C -0.312 -0.561 -2.596; H -2.096 1.913 0.329; H -3.226 2.531 -0.904; H -1.482 2.912 -1.005; H -2.164 1.154 -2.656; H -2.751 0.117 -1.350; H -0.981 -1.443 -2.633; H -0.394 -0.034 -3.561; H 0.722 -0.912 -2.474", "run_times": ["ωB97X-D3(BJ) relaxations of a neutral species, with its vibrations, and its single points in four functionals and with spin–orbit coupling, and its ions at that structure, its Hartree–Fock orbitals and its dipole in small fields, in PySCF (25 atoms): 1,650 s on 8 vCPUs (AMD EPYC).", "ωB97X-D3(BJ) single points of a neutral and its cation, with the neutral's Hartree–Fock orbitals and G0W0 levels, in PySCF (25 atoms): 254 s on 8 vCPUs (Intel Xeon)."]}